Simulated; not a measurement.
{"title": "Diffusion of Ta through ScAl, by Sc vacancies", "series": ["Guests in ScAl, on the Sc site", "Ta in intermetallic compounds, on a host atom's site"], "method": "Plane-wave PAW DFT in our DFT code, in a neutral periodic cell of the ideal crystal, of fixed size, at 0 K, with no zero-point energy or spin–orbit coupling. The learned potential PET-OMat-S 1.0 proposed starting structures, and gives none of the values. r²SCAN relaxed them with quicker settings: a 2×2×2 k-mesh, a smearing of 0.2 eV, coarser grids, larger cores for a host's late metals, and plane waves that fade out around 390 eV. r²SCAN's energies are single points at those structures, on a 5×5×5 mesh (interpolated from a coarser one) with that cutoff at 390 eV and a search for lower electronic and magnetic states, and are extrapolated from a smearing of 0.1 eV to none. PBEsol, RPBE and optB86b-vdW gave single points on the coarse mesh, with spin only where r²SCAN has moments and with those structures stretched to each one's own lattice, and take r²SCAN's correction for the mesh. Tantalum has 13 valence electrons.", "search": "The potential found 8 forms and tried 49 paths between them. r²SCAN then made 9 relaxations, screened the saddles that could matter by single points, and made 5 climbing-image elastic bands, from bent starts. No saddle's vibrations were calculated. The search allows one vacancy, within 6.1 Å of the guest, and at most one host atom on a wrong site, so it leaves out clusters of vacancies. This is diffusion through the perfect lattice, while in a real film grain boundaries are often much faster.", "definitions": "The migration barrier is the highest saddle of the lowest path found on which the guest can travel without end, over the defect's lowest form. The pair has to travel as a whole, so the vacancy must also get round the guest, or leave it and come back. A binding energy is positive where the two attract. The activation energies are the highest saddle over the lone guest on its site, with and without the cost of making the vacancy, and hold at low temperature while few guests are paired. But where a vacancy costs less than the binding energy, most guests on these sites are paired in equilibrium, so the one with equilibrium vacancies counts from the pair, and equals the migration barrier. Clusters aren't allowed for. A guest that prefers another sort of site has to pay that difference too. A removed host atom goes to a reservoir at either of two limits. Each is where the host meets that pure element (hexagonal close-packed Sc; face-centred cubic Al) or, if that comes first, where the other element's vacancies cost nothing. Each method has its own limits, which are named as in r²SCAN. These are outer bounds, which ignore antisites, the host's other compounds and any that the guest would form. A relaxation volume is by how much the defect would swell a free crystal, and directions are on the conventional cell's three axes.", "known_errors": "Against measurements, the main method's activation energies with equilibrium vacancies, taken at a pure element's chemical potential or midway between the two and not at these records' narrower limits, were 51% off on average (2.25 eV, and at worst 101% too high, for Mo in MoSi₂) for 10 cases in TiC, ZrC, NbC, NiAl, MoSi₂, TiSi₂, CoSi₂ and TiN, and 9 were too high. That misses our mark for the values. The other functionals erred alike. The cell's size and the search's limits explain a part. The rest, which wasn't tested, is probably that real samples are off stoichiometry, and diffuse by clusters of defects or along boundaries. So diffusion in a real film may be many decades faster. The barrier wasn't checked apart from the other terms. In tests, a final mesh 1.6 times as dense moved 9 barriers by 0.01 eV on average (0.4% of their size, and 0.03 eV at most), and 21 vacancies' formation energies by 0.03 eV on average (1.4% of their size, and 0.13 eV at most). Cells of twice the size moved 14 barriers by 0.09 eV on average (3.0% of their size, and 0.39 eV at most), and 12 vacancies' formation energies by 0.07 eV on average (2.3% of their size, and 0.29 eV at most). VASP in our DFT code's place moved 7 barriers by 0.01 eV on average (0.3% of their size, and 0.02 eV at most), and 4 vacancies' formation energies by 0.01 eV on average (0.3% of their size, and 0.02 eV at most). The search can miss a lower path or form. Of 53 routes that a test searched again, twice as hard and with other potentials, 4 ended with a saddle or a resting form over 0.1 eV lower, and 2 with one that much higher, by up to 23% of the barrier. Binding energies are less sure in proportion. The denser mesh moved 7 of them by 0.03 eV on average (9% of their size, and 0.06 eV at most), and the larger cells moved 10 by 0.04 eV (10%, and 0.14 eV at most).", "host": {"name": "ScAl", "structure": "CsCl type", "space_group": "Pm-3m (221)", "r²SCAN lattice constants, Å": [3.371, 3.371, 3.371], "r²SCAN bulk modulus, GPa": 81, "supercell": "108 sites, at least 14.3 Å from their images", "formation energy, eV per atom": {"r²SCAN": -0.49, "PBEsol": -0.47, "RPBE": -0.43, "optB86b-vdW": -0.48}, "r²SCAN mean Bader charges, e": {"Sc": 1.28, "Al": -1.28}, "r²SCAN chemical potentials, in eV from the pure elements'": {"Sc-rich": {"Sc": 0.0, "Al": -0.98}, "Al-rich": {"Sc": -0.98, "Al": 0.0}}}, "values": {"migration barrier, eV": {"r²SCAN": 1.89, "PBEsol": 1.82, "RPBE": 1.64, "optB86b-vdW": 1.78}, "vacancy's formation energy, eV": {"against pure Sc": {"r²SCAN": 1.25, "PBEsol": 1.28, "RPBE": 1.04, "optB86b-vdW": 1.15}, "Sc-rich": {"r²SCAN": 1.25, "PBEsol": 1.28, "RPBE": 1.04, "optB86b-vdW": 1.15}, "Al-rich": {"r²SCAN": 0.26, "PBEsol": 0.35, "RPBE": 0.17, "optB86b-vdW": 0.2}}, "activation energy with equilibrium vacancies, eV": {"Sc-rich": {"r²SCAN": 2.93, "PBEsol": 2.91, "RPBE": 2.48, "optB86b-vdW": 2.75}, "Al-rich": {"r²SCAN": 1.94, "PBEsol": 1.98, "RPBE": 1.64, "optB86b-vdW": 1.79}}, "binding energy of the lowest pair, eV": {"r²SCAN": 0.2, "PBEsol": 0.19, "RPBE": 0.2, "optB86b-vdW": 0.18}, "activation energy at a fixed concentration of vacancies, eV": {"r²SCAN": 1.68, "PBEsol": 1.63, "RPBE": 1.44, "optB86b-vdW": 1.6}, "r²SCAN binding energy of a pair 5.84 Å apart, partly with the quicker settings, eV": -0.04, "the path's highest hop that moves the guest": {"in which": "the guest moves 2.93 Å and an atom of Al moves 2.4 Å", "its top over the lowest pair, eV": {"r²SCAN": 1.89, "PBEsol": 1.82, "RPBE": 1.64, "optB86b-vdW": 1.78}}, "directions": "That barrier is for travel in all three dimensions.", "agreement": "r²SCAN, PBEsol, RPBE and optB86b-vdW put the migration barrier from 1.64 to 1.89 eV, a spread of 13% of r²SCAN's value."}, "rates": {"about": "Each is log₁₀ of a rate in s⁻¹, as ν exp(−E/kT) with that functional's energy. ν is 2.3 THz, the frequency in a sine-shaped well of the limiting hop's r²SCAN height, length and mass. That leaves out the entropy and the number of equivalent hops, which can add two or more decades, and an error of 0.1 eV is 0.75 decades at 400 °C.", "one pair's passages over the highest saddle": {"100 °C": {"r²SCAN": -13.1, "PBEsol": -12.2, "RPBE": -9.8, "optB86b-vdW": -11.7}, "400 °C": {"r²SCAN": -1.8, "PBEsol": -1.2, "RPBE": 0.1, "optB86b-vdW": -1.0}, "800 °C": {"r²SCAN": 3.5, "PBEsol": 3.8, "RPBE": 4.7, "optB86b-vdW": 4.0}}}, "the lowest form, in r²SCAN": {"form": "The guest is on a site of Sc, 0.08 Å from its centre. Empty site: Sc (3.5 Å from the guest).", "guest's nearest atoms' distances, Å": {"Al": [2.82, 2.82, 2.82, 2.82, 2.84, 2.84, 2.84, 2.84], "Sc": [3.25, 3.25, 3.26, 3.26, 3.34]}, "guest's Bader charge, e": -0.61, "guest's Bader volume, Å³": 24.3, "guest's moment, μB": 0.0, "relaxation volume, Å³": -17.8, "atoms around the guest (x y z from it, Å)": "Al -1.63 -1.64 -1.61; Al -1.63 1.64 -1.61; Al 1.63 -1.64 -1.61; Al 1.63 1.64 -1.61; Al 1.44 -1.44 1.98; Al -1.44 1.44 1.98; Al -1.44 -1.44 1.98; Al 1.44 1.44 1.98; Sc -3.25 0.00 0.16; Sc 3.25 0.00 0.16; Sc 0.00 -3.26 0.16; Sc 0.00 3.26 0.16; Sc 0.00 0.00 -3.34"}, "the highest saddle, in r²SCAN": {"on a hop in which": "the guest moves 2.93 Å and an atom of Al moves 2.4 Å", "guest's nearest atoms' distances, Å": {"Al": [2.69, 2.69, 2.74, 2.74, 3.09, 3.25, 3.25], "Sc": [2.92, 2.92, 3.3, 3.3, 3.43]}, "guest's Bader charge, e": -1.34, "guest's Bader volume, Å³": 29.7, "guest's moment, μB": 0.42, "relaxation volume, Å³": -12.8, "atoms around the guest (x y z from it, Å)": "Al -0.75 -2.49 0.69; Al 2.49 0.75 0.69; Al -0.70 0.70 -2.55; Al 0.74 -0.74 2.53; Sc -2.63 -0.86 -0.93; Sc 0.86 2.63 -0.93; Al 2.15 -2.15 0.56; Al -0.56 -2.20 -2.32; Al 2.20 0.56 -2.32; Sc -2.30 -0.72 2.26; Sc 0.72 2.30 2.26; Sc -2.35 2.35 -0.87"}, "path": {"about": "Energies here are r²SCAN's with the quicker settings, over form A, which is the lowest with the final ones. These hops can be repeated without end, and each round advances the guest by 2.38 Å along [1 0 -1] on average.", "forms": {"A": {"energy, eV": 0.0, "form": "The guest is on a site of Sc, 0.08 Å from its centre. Empty site: Sc (3.5 Å from the guest)."}, "B": {"energy, eV": 0.17, "form": "The guest is on a site of Sc, 0.15 Å from its centre. Empty site: Sc (4.6 Å from the guest)."}, "C": {"energy, eV": 0.32, "form": "The guest is on a site of Al, 0.04 Å from its centre. Empty or shared site: Sc (2.9 Å from the guest). An atom of Al (2.8 Å from the guest) stands on a site of Sc."}}, "hops": [{"from": "A", "to": "B", "in which": "an atom of Sc moves 3.63 Å", "top, eV": 1.41}, {"from": "B", "to": "A", "in which": "an atom of Sc moves 3.63 Å", "top, eV": 1.41}, {"from": "A", "to": "C", "in which": "the guest moves 2.93 Å and an atom of Al moves 2.4 Å", "top, eV": 1.85}, {"from": "C", "to": "C", "in which": "an atom of Al moves 3.24 Å", "top, eV": 1.76}, {"from": "C", "to": "A", "in which": "the guest moves 2.93 Å and an atom of Al moves 2.4 Å", "top, eV": 1.85}]}, "run_times": ["r²SCAN relaxation of the perfect supercell, in our DFT code (108 atoms): 83 s on 16 vCPUs (AMD EPYC).", "r²SCAN single points at the full cutoff, on the fine mesh with a search for lower electronic states, and on the coarse mesh, in our DFT code, 7 runs (107 to 108 atoms): 23 to 31 s each on one H100.", "single points in PBEsol, RPBE, optB86b-vdW, in our DFT code, 4 runs (107 to 108 atoms): 10 to 35 s each on one H100.", "relaxations of a reference crystal or molecule in each functional, in our DFT code, 8 runs (1 to 2 atoms): 5 to 22 s each on 8 vCPUs (AMD EPYC, Intel Xeon).", "a search for forms and paths with the learned potential PET-OMat-S 1.0, which only proposes structures (107 atoms): 493 s on 8 vCPUs (AMD EPYC).", "a stretch of the search for the lowest path, which is many r²SCAN relaxations and elastic bands, in our DFT code (107 atoms): 306 s on one H100.", "a search for single sites' forms with the learned potential PET-OMat-S 1.0, which only proposes structures, 2 runs (107 to 108 atoms): 34 to 115 s each on 4 vCPUs (AMD EPYC, Intel Xeon).", "r²SCAN relaxations of one site, in our DFT code, 2 runs (107 to 108 atoms): 159 to 237 s each on 8 vCPUs (AMD EPYC, Intel Xeon)."]}